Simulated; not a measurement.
{"formula": "ErVO4", "space_group": "I4_1/a", "property": "phonon spectrum", "method": {"name": "harmonic phonons by finite displacements in r²SCAN", "program": "Our DFT code for the forces and phonopy 4.13 for the interpolation, with our own scripts for the force constants and sums", "known_error": "In our tests of r²SCAN on insulators without moments, the highest optical frequency at Γ, without any longitudinal shift, was typically 1.3% from the measured one (91 crystals) and the entropy at 298 K 1.2% (62), with nine in ten within about 6 and 4%, but one soft polar mode was 30% too low."}, "notes": ["The force constants are from frozen waves at 4 distinct wavevectors, on a superlattice that is at least 9 Å across.", "The LO–TO splitting is from Born charges and ε∞ found by perturbation theory in our DFT code with r²SCAN.", "The optical frequencies at Γ are without the shift of the longitudinal modes.", "On a superlattice under 10 Å across the displacements may be off by 5% or more, since it has few of the long waves on which they rest.", "The sums over the modes are given whether or not the crystal survives to each temperature, and leave out anharmonicity and thermal expansion.", "The sums also lack the part of the 4f electrons that are held in the core.", "An instability between the calculated wavevectors could be missed, as could a weak one to a uniform strain.", "The Debye temperature is that of a Debye spectrum with the same mean frequency, and can lie far from the usual one, which rests on the sound waves.", "The dispersion's lines are in the reciprocal axes of the conventional cell, and run from Γ up to the wave that doubles the primitive cell. A point with * is interpolated, which is least sure for the lowest branches, and can make a real mode imaginary. At ζ = 0 the longitudinal modes have their shift for that direction. On a superlattice under 10 Å across, a low mode with * can be off by half or more, as one was in our test of HfVGe.", "Wavevectors q are in the reciprocal axes of the conventional cell.", "Our tests of these vibrations against measurement had no crystal with a partly filled 4f shell in the core.", "The remaining notes are on the crystal's structure and ground state.", "The measured crystal that matches it was made under high pressure, and may be only metastable at normal pressure.", "A real form can lie above another if it is made at high pressure or temperature. DFT can also misrank two forms, as r²SCAN puts rutile above anatase, and hcp Co above bcc.", "Er is calculated as trivalent, with its 4f electrons held in the core, so their moment and levels are left out. Its PAW file is pslibrary's, regenerated with an added f projector that was set by agreement with VASP.", "The gap in r²SCAN is usually too narrow, but the 4f levels that are left out, above all Pr's and Tb's, can really lie inside a wide gap, and make the real one narrower still."], "values": {"has_imaginary_modes": false, "highest_frequency_cm-1": 921, "optical_frequencies_at_gamma_cm-1": [117, 117, 139, 167, 167, 177, 188, 210, 210, 225, 225, 256, 270, 323, 332, 332, 353, 366, 366, 378, 433, 447, 447, 489, 512, 737, 748, 748, 764, 764, 821, 831, 849], "highest_longitudinal_frequency_at_gamma_cm-1": 921, "frequencies_at_zone_boundary_cm-1": {"q = (0, 0, 1)": [77, 77, 92, 92, 139, 139, 167, 167, 173, 173, 180, 180, 234, 234, 272, 272, 295, 295, 371, 371, 399, 399, 414, 414, 448, 448, 485, 485, 736, 736, 778, 778, 835, 835, 860, 860], "q = (1/2, 0, 1/2)": [86, 98, 108, 120, 129, 156, 158, 166, 184, 191, 209, 223, 241, 249, 262, 279, 287, 328, 328, 352, 388, 399, 402, 409, 444, 463, 468, 484, 728, 735, 763, 773, 813, 840, 847, 915], "q = (1/2, 1/2, 0)": [94, 94, 105, 105, 129, 129, 174, 174, 212, 212, 223, 223, 233, 233, 259, 259, 311, 311, 338, 338, 383, 383, 428, 428, 433, 433, 478, 478, 746, 746, 771, 771, 837, 837, 855, 855]}, "dispersion_cm-1": {"(ζ, 0, 0)": {"ζ = 0": [0, 0, 0, 117, 117, 139, 167, 177, 188, 203, 210, 210, 225, 256, 264, 270, 323, 332, 332, 353, 366, 378, 395, 433, 447, 447, 489, 512, 737, 748, 764, 764, 821, 831, 849, 921], "ζ = 1/2*": [86, 88, 120, 120, 124, 153, 163, 172, 179, 185, 218, 231, 232, 238, 263, 282, 286, 313, 342, 358, 376, 403, 406, 417, 440, 456, 470, 482, 728, 735, 762, 779, 809, 838, 849, 915], "ζ = 1": [77, 77, 92, 92, 139, 139, 167, 167, 173, 173, 180, 180, 234, 234, 272, 272, 295, 295, 371, 371, 399, 399, 414, 414, 448, 448, 485, 485, 736, 736, 778, 778, 835, 835, 860, 860]}, "(ζ, ζ, 0)": {"ζ = 0": [0, 0, 0, 117, 117, 139, 167, 177, 188, 203, 210, 210, 225, 256, 264, 270, 323, 332, 332, 353, 366, 378, 395, 433, 447, 447, 489, 512, 737, 748, 764, 764, 821, 831, 849, 921], "ζ = 1/4*": [64, 73, 114, 118, 123, 133, 174, 174, 189, 200, 210, 224, 244, 260, 263, 274, 286, 323, 338, 341, 364, 386, 414, 426, 434, 455, 463, 499, 750, 756, 758, 779, 791, 843, 847, 906], "ζ = 1/2": [94, 94, 105, 105, 129, 129, 174, 174, 212, 212, 223, 223, 233, 233, 259, 259, 311, 311, 338, 338, 383, 383, 428, 428, 433, 433, 478, 478, 746, 746, 771, 771, 837, 837, 855, 855]}, "(0, 0, ζ)": {"ζ = 0": [0, 0, 0, 117, 117, 139, 167, 167, 188, 200, 210, 210, 225, 225, 256, 321, 323, 332, 332, 353, 366, 366, 378, 433, 447, 447, 504, 512, 748, 748, 764, 764, 821, 831, 849, 879], "ζ = 1/2*": [47, 47, 84, 109, 109, 144, 168, 168, 183, 185, 190, 190, 235, 235, 258, 304, 308, 308, 339, 377, 385, 387, 387, 426, 447, 447, 496, 500, 741, 741, 772, 772, 824, 841, 846, 874], "ζ = 1": [77, 77, 92, 92, 139, 139, 167, 167, 173, 173, 180, 180, 234, 234, 272, 272, 295, 295, 371, 371, 399, 399, 414, 414, 448, 448, 485, 485, 736, 736, 778, 778, 835, 835, 860, 860]}}, "density_of_states": {"bin_width_cm-1": 50, "percent_of_modes": [0, 5, 11, 11, 10, 8, 7, 7, 10, 8, 0, 0, 0, 0, 5, 7, 7, 3, 1]}, "mean_frequency_cm-1": 389, "mean_frequency_by_element_cm-1": {"Er": 129, "V": 407, "O": 449}, "debye_temperature_of_the_mean_frequency_K": 746, "widest_gap_cm-1": 212, "branch_groups": [{"branches": 28, "range_cm-1": [0, 512], "kinetic_energy_percent": {"O": 64, "Er": 21, "V": 15}}, {"branches": 8, "range_cm-1": [724, 921], "kinetic_energy_percent": {"O": 76, "V": 24}}], "zero_point_energy_meV_per_atom": 72.3, "vibrational_free_energy_meV_per_atom": {"50 K": 72, "100 K": 71, "200 K": 62, "298 K": 46, "600 K": -38, "1000 K": -203}, "vibrational_entropy_J_per_K_mol_atoms": {"50 K": 1.1, "100 K": 4.6, "200 K": 12.3, "298 K": 18.9, "600 K": 33.4, "1000 K": 45.4}, "isochoric_heat_capacity_J_per_K_mol_atoms": {"50 K": 2.7, "100 K": 7.7, "200 K": 14.6, "298 K": 18.4, "600 K": 22.7, "1000 K": 24.1}, "isochoric_specific_heat_at_298_K_J_per_g_K": 0.39, "mean_on_site_force_constant_N_per_m": {"Er": 201, "V": 719, "O": 240}, "rms_displacement_along_one_axis_at_298_K_Å": {"Er": 0.064, "V": 0.062, "O": 0.081}, "rms_displacement_along_one_axis_at_0_K_Å": {"Er": 0.03, "V": 0.036, "O": 0.056}, "rms_displacement_by_axis_at_298_K_Å": {"Er": {"c": 0.062, "perpendicular to c": 0.065}, "V": {"c": 0.069, "perpendicular to c": 0.058}, "O": {"c": 0.081, "perpendicular to c": 0.081}}}, "measured": ["Measured on ErVO4 (I41/amd): highest zone-centre phonon 890 cm⁻¹ (Raman)."], "structure": {"origin_choice": 2, "cell": {"a": 4.989, "c": 11.062}, "sites": [["Er", "4a", 0, 0.25, 0.125], ["V", "4b", 0, 0.25, 0.625], ["O", "16f", 0.1478, 0.0052, 0.294]], "relaxed_in": "r²SCAN", "starting_structure": "a measured one from the Crystallography Open Database"}, "ground_state": {"method": "r²SCAN", "program": "our DFT code", "energy_above_hull_meV_per_atom": 22, "magnetic_order_without_4f_moments": "none"}, "notes_on_the_results": {"notes": ["The zone's boundary is listed only where a wave doubles the cell. The softest mode there has 74% of its kinetic energy on Er, 13% on V and 13% on O, and moves the atoms mostly perpendicular to c. Er moves furthest.", "The remaining notes are on the crystal's structure and ground state.", "The crystal lies 22 meV per atom above another structure of this formula, a measured one (COD 1527109) in space group I4_1/amd."]}, "run_times": {"this_property": ["Our DFT code, r²SCAN single point, 11 runs (12 atoms, 128 k-points): 11 to 26 s each on 4 vCPUs (AMD EPYC), summing to 4.2 min.", "Our DFT code, r²SCAN single point, 32 runs (24 atoms, 64 k-points): 10 to 18 s each on 16 vCPUs (AMD EPYC), summing to 8.1 min.", "Our DFT code, r²SCAN DFPT permittivity and Born charges with their ground state (12 atoms, 75 k-points): 25 s on 16 vCPUs (AMD EPYC).", "phonopy, phonon spectrum and thermal properties from given force constants (12 atoms): 16 s on 4 vCPUs (Intel Xeon).", "phonopy, phonon density of states from given force constants (12 atoms): 8 s on 4 vCPUs (Intel Xeon).", "phonopy, phonon dispersion from given force constants (12 atoms): 1 s on 4 vCPUs (Intel Xeon).", "Together these used 2.6 vCPU-hours."]}}